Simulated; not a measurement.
{"formula": "CaZr2Pt2", "space_group": "I4/mmm", "property": "electric field gradients and quadrupole couplings", "method": {"name": "r²SCAN", "program": "dft", "known_error": "These runs use's own PAW data, which differ from the ground state's."}, "notes": ["The gradients are for atoms at rest. Vzz is the tensor's principal value of largest size. A coupling is the size of eQVzz/h, for the isotope's tabulated quadrupole moment Q (Stone, IAEA, INDC(NDS)-0833, 2021).", "Spin–orbit coupling is left out, which can move the gradients at and beside Pt. In our tests it moved some heavy elements' by next to nothing, and Bi's in Bi₂Se₃ by over half.", "We haven't compared a gradient at Pt with measurement, so the known error doesn't cover it."], "caution": "Some of these results are doubtful; see the notes after them.", "values": {"sites": {"Ca": {"Vzz_1e21_V_per_m2": 1.39, "asymmetry": 0.0, "isotope": "43Ca", "quadrupole_coupling_size_MHz": 1.37, "highest_NQR_line_MHz": 0.293}, "Zr": {"Vzz_1e21_V_per_m2": 8.62, "asymmetry": 0.0, "isotope": "91Zr", "quadrupole_coupling_size_MHz": 36.7, "highest_NQR_line_MHz": 11.0}, "Pt": {"Vzz_1e21_V_per_m2": -23.0, "asymmetry": 0.0, "Vzz_axis": "along c (towards a neighbouring Pt)"}}}, "structure": {"cell": {"a": 4.652, "c": 10.659}, "sites": [["Ca", "2a", 0, 0, 0], ["Zr", "4d", 0, 0.5, 0.25], ["Pt", "4e", 0, 0, 0.3775]], "relaxed_in": "r²SCAN", "starting_structure": "a calculated one from the Open Quantum Materials Database"}, "ground_state": {"method": "r²SCAN", "program": "dft", "energy_above_hull_meV_per_atom": 60, "magnetic_order": "none"}, "notes_on_the_results": {"notes": ["By Löwdin's projections in the DFT code, Pt's d orbitals hold 8.85 electrons, and dxy + dx²−y² − (dxz + dyz)/2 − dz² is 0.00, with z along the axis of Vzz. These counts move charge from anions to cations, so they compare only between sites with like neighbours, and to about 0.03 electron. A positive imbalance makes Vzz more positive, but uneven p orbitals, which aren't counted, often outweigh it.", "The gradient at Pt is what is left of large parts that cancel.", "At Ca and Zr, a coarser mesh of k-points may change the gradient by up to a quarter, or by 0.04 × 10²¹ V/m² where it is small."]}, "run_times": {"this_property": ["r²SCAN single point with electric field gradients (5 atoms, 3,888 k-points): 53 s on 4 vCPUs (Intel Xeon).", "r²SCAN single point with electric field gradients on a coarser k-mesh as a check (5 atoms, 1,600 k-points): 14 s on 4 vCPUs (Intel Xeon).", "r²SCAN single point (5 atoms, 864 k-points): 20 s on 4 vCPUs (Intel Xeon).", "Together these used 5.8 vCPU-minutes."]}}